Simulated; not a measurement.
{"formula": "Y2RhZn3", "space_group": "Cm", "property": "relaxed structure and formation energy", "method": {"name": "r²SCAN", "program": "dft", "known_error": "On alloys and other crystals with few anions or none in our tests, it missed measured formation enthalpies by 0.05 eV per atom and volumes by 1.5% on average. Its competing phases and elements may have used any of our builds. Put on one zero, their energies agreed within 0.13 meV per atom in nine of ten, but about one magnetic run in fifty ended in another state."}, "notes": ["A learned potential took the relaxation's first steps, and DFT finished it. No distortion of lower symmetry was looked for, except any that an order of spins or orbitals brings, so the crystal may be unstable against one.", "The hull is built from a list of measured and predicted phases of these elements, in the same method. Most of those were relaxed by a learned potential and then loosely by DFT, which in a few left the potential's cell as it was.", "In our tests the cohesive energies of 22 transition metals missed by 0.4 eV per atom on average, and a compound carries its elements' errors in proportion.", "The states at the Fermi level are averaged over about 0.1 eV.", "A label such as Y1 counts that element's sites, in the structure's order.", "The formation energy is relative to hcp Y (ferromagnetic in r²SCAN, unlike the real metal; the moments lower that metal by about 40 meV per Y atom), fcc Rh and hcp Zn.", "Our list of phases has no other structure of this formula, so none was compared."], "structure": {"cell": {"a": 10.039, "b": 4.324, "c": 6.929, "beta": 130.07}, "sites": [["Y", "2a", 0, 0, 0], ["Y", "2a", 0.102, 0, 0.6067], ["Rh", "2a", 0.3964, 0, 0.6238], ["Zn", "2a", 0.3825, 0, 0.2122], ["Zn", "2a", 0.719, 0, 0.0306], ["Zn", "2a", 0.7181, 0, 0.4162]], "relaxed_in": "r²SCAN", "before_relaxation": {"source": "a calculated one from the Alexandria database", "space_group": "Cm", "cell": {"a": 10.139, "b": 4.328, "c": 6.967, "beta": 129.52}, "sites": [["Y", "2a", 0, 0, 0], ["Y", "2a", 0.1025, 0, 0.6082], ["Rh", "2a", 0.3998, 0, 0.63], ["Zn", "2a", 0.3848, 0, 0.2153], ["Zn", "2a", 0.719, 0, 0.0279], ["Zn", "2a", 0.719, 0, 0.4176]]}}, "values": {"formation_energy_eV_per_atom": -0.562, "energy_above_hull_meV_per_atom": 41, "cohesive_energy_eV_per_atom": 3.58, "band_gap_eV": 0.0, "states_at_fermi_level_per_eV_per_atom": 0.62, "unenhanced_sommerfeld_coefficient_mJ_per_K2_per_mol_of_atoms": 1.46, "density_g_per_cm3": 6.88, "volume_Å3_per_atom": 19.18, "magnetic_order": "none", "dimensions_of_bonding": 3, "is_polar": true, "nearest_neighbours_Å": {"Zn–Zn": 2.51, "Rh–Zn": 2.58, "Y–Rh": 2.88, "Y–Zn": 2.96}, "neighbours": {"Y1": "9 Zn at 2.96 to 3.23 Å, 2 Rh at 3.01 Å and 2 Y at 3.47 and 3.63 Å [1 more Rh at 3.52 Å]", "Y2": "3 Rh (1 at 2.88 and 2 at 3.04 Å), 9 Zn at 3.04 to 3.31 Å and 2 Y at 3.47 and 3.63 Å", "Rh": "4 Zn (3 at 2.58 and 1 at 2.76 Å) and 5 Y (1 at 2.88, 2 at 3.01 and 2 at 3.04 Å)", "Zn1": "3 Zn (2 at 2.51 and 1 at 2.69 Å), 1 Rh at 2.76 Å and 6 Y at 3.04 to 3.23 Å", "Zn2": "3 Zn (2 at 2.51 and 1 at 2.68 Å), 1 Rh at 2.58 Å and 6 Y at 2.96 to 3.31 Å", "Zn3": "2 Rh at 2.58 Å, 2 Zn at 2.68 and 2.69 Å and 6 Y at 3.10 to 3.17 Å"}, "lowest_mixture_of_other_formulas": [{"formula": "YZn2", "space_group": "Imma", "share_of_atoms": 0.5, "formation_energy_eV_per_atom": -0.453, "structure_is_by_analogy": true}, {"formula": "YRhZn", "space_group": "Pnma", "share_of_atoms": 0.5, "formation_energy_eV_per_atom": -0.753, "structure_is_from": "the Materials Project"}], "energy_above_that_mixture_meV_per_atom": 41}, "notes_on_the_results": {"notes": ["No lower state came from starting with parallel or opposed spins."]}, "run_times": {"relaxation_and_ground_state": ["The learned potential PET-MAD, first guess at the structure, which DFT may not use (6 atoms): 13 s on 4 vCPUs (AMD EPYC).", "r²SCAN single point, 9 runs (6 atoms): from 13 s (96 k-points, spin-polarised) to 43 s (864 k-points) on 4 vCPUs (AMD EPYC), summing to 3.4 min.", "r²SCAN single point, 4 runs (12 atoms, spin-polarised, light settings): from 9 s (144 k-points) to 23 s (150 k-points) on 16 vCPUs (AMD EPYC), summing to 56 s.", "r²SCAN relaxation (6 atoms, 360 k-points, 5 steps): 15 s on 16 vCPUs (AMD EPYC).", "r²SCAN single point with band energies (6 atoms, 400 k-points, bands at 505 k-points): 15 s on 16 vCPUs (AMD EPYC).", "Together these used 37 vCPU-minutes."]}}